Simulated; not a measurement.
{"formula": "Bi3In5S12", "space_group": "C2/m", "property": "point defect", "of": {"defect": "interstitial In"}, "method": {"name": "r²SCAN supercell at one k-point, searched from several starting structures in PBEsol, corrected for its size, and set against HSE06's band edges", "program": "VASP 6.6.1, with our DFT code for the band edges and the permittivity, and pydefect 0.10.1 for the correction"}, "notes": ["Charges from +3 to +1 were calculated, in a supercell of 120 atoms whose images lie 11.7 Å apart. There, at one mean-value k-point, away from Γ, VASP relaxed eight defect structures with PBEsol, and then, with r²SCAN, the best at each charge that the defect held. A relaxation stops, often at its first step in the second functional, once it is predicted to gain under 4 meV more in the first or 8 meV in the second, and that gain is counted. One that runs out of steps may have up to 50 meV left. The size correction (after Kumagai and Oba) uses a static permittivity of 28 to 63 by axis.", "Each charge's spin was chosen at a k-point that splits degenerate levels, and in PBEsol unless another came close there, so a higher one may be the true one. Only its likeliest places were calculated, so a lower one may have been missed. Only the nearest neighbours are listed, so longer bonds may be left out.", "The remaining notes are on the crystal's structure and ground state.", "With spin–orbit coupling a gap in r²SCAN is usually too narrow, so it needn't be nearer the real one than the gap without."], "caution": "Some of these results are doubtful; see the notes after them.", "values": {"host_band_gap_eV": 2.09, "stable_charges": [3, 1], "further_charges_may_be_stable": true, "transition_levels": [{"charges": "+3/+1", "above_valence_band_eV": 1.17, "below_conduction_band_eV": 0.92}], "formation_energy_with_fermi_level_at_valence_band_top_eV": {"+3": -3.29, "+2": -2.07, "+1": -0.95}, "formation_energy_with_fermi_level_in_mid_gap_eV": -0.15, "growth_for_these_energies": {"favours_the_defect": "most", "chemical_potentials_from_elements_at_0_K_eV": {"In": -0.82}, "in_equilibrium_with": ["the phases into which the crystal would decompose, in its place", "elemental Bi", "solid In₂S₃ from the Materials Project", "solid BiInS₃ (structure by analogy)"]}, "opposite_growth": {"chemical_potentials_from_elements_at_0_K_eV": {"In": -1.92}, "in_equilibrium_with": ["the phases into which the crystal would decompose, in its place", "elemental S", "solid In₂S₃ from the Materials Project"], "adds_to_formation_energy_eV": 1.1}, "capture_of_a_carrier": {"charge_before": 1, "captures": "hole", "zero_phonon_line_eV": 1.12, "relaxation_energy_eV": 0.46, "mean_phonon_energy_meV": 20, "huang_rhys_factor": 23.0, "classical_barrier_to_nonradiative_capture_eV": 0.24, "emission_peak_if_radiative_eV": 0.66, "emission_width_at_300_K_eV": 0.37}}, "structure": {"cell": {"a": 33.42, "b": 3.893, "c": 14.465, "beta": 90.37}, "sites": [["Bi", "4i", 0.1344, 0, 0.4855], ["Bi", "4i", 0.3228, 0, 0.7698], ["Bi", "4i", 0.447, 0, 0.2903], ["In", "2a", 0, 0, 0], ["In", "2c", 0, 0, 0.5], ["In", "4i", 0.0699, 0, 0.22], ["In", "4i", 0.2179, 0, 0.9161], ["In", "4i", 0.3264, 0, 0.2799], ["In", "4i", 0.4022, 0, 0.0058], ["S", "4i", 0.0057, 0, 0.3186], ["S", "4i", 0.0621, 0, 0.9013], ["S", "4i", 0.1144, 0, 0.6816], ["S", "4i", 0.1251, 0, 0.1028], ["S", "4i", 0.1931, 0, 0.3483], ["S", "4i", 0.2217, 0, 0.7372], ["S", "4i", 0.2277, 0, 0.0902], ["S", "4i", 0.3185, 0, 0.459], ["S", "4i", 0.3376, 0, 0.1016], ["S", "4i", 0.397, 0, 0.6897], ["S", "4i", 0.4473, 0, 0.473], ["S", "4i", 0.4661, 0, 0.8947]], "relaxed_in": "r²SCAN", "starting_structure": "a calculated one from the Materials Project"}, "ground_state": {"method": "r²SCAN", "program": "our DFT code", "energy_above_hull_meV_per_atom": 10, "magnetic_order": "none"}, "notes_on_the_results": {"notes": ["Aligned by the mean electrostatic potential, HSE06's valence-band top lies 0.33 eV below r²SCAN's, and its conduction-band bottom 0.12 eV above r²SCAN's, whose gap is 1.65 eV with the supercell's settings. These values leave out spin–orbit coupling, which narrows the ground state's gap by 0.12 eV. Unless it is said below, a deep level stays put while those edges move, so its depth changes by that edge's shift.", "The level (+3/+1) takes more than one electron at once, but there the charge +2 lies 0.05 eV higher, so near that a negative U isn't shown. It isn't known whether the defect can turn negative.", "At a charge of +3, it has 4 S at 2.47 to 2.59 Å. At a charge of +1, it has 7 S at 2.91 to 3.39 Å.", "These energies put the crystal 10 meV per atom above its competing phases of other formulas, which is within the functional's error, so it is taken as level with them, which narrows the chemical potentials' range or fixes them. From its element at 0 K, whatever else that would form, it costs 0.82 eV less.", "At a charge of +1 the defect can capture a hole from the valence-band top, which frees 1.12 eV. The atoms then move, by 7.3 amu^½ Å in mass-weighted distance, and give 0.46 eV to phonons, so the emission peaks at 0.66 eV. Of that relaxation, 0.11 eV is the correction for the cell's size, mostly for the ions' polarisation beyond it. The motion and its forces are only those within the cell. By the forces that set off that motion, the phonons' mean energy is 20 meV, and so the Huang–Rhys factor is 23. That makes the band 0.23 eV wide at half its height in the cold, and 0.37 eV at 300 K. The two states' parabolas cross 0.24 eV up, which is the classical barrier to capture without light. Any error in HSE06's gap passes into these energies. This capture is at the level (+2/+1), 1.12 eV above the valence-band top and 0.97 eV below the conduction-band bottom. That isn't among the levels above, since the state at a charge of +2 misses being stable by 0.05 eV where it comes nearest. In that state, with one unpaired electron and 41% of the atoms' spin on one In, it has 6 S at 2.64 to 3.21 Å. Stiff modes rule the phonons' mean energy, so the Huang–Rhys factor is a lower bound. In our tests in GaN, this method's emission peaks were 0.15 to 0.9 eV too low.", "These further numbers aren't settled. With a calculated band mass of 0.75 free-electron masses, a hydrogen-like model would bind the electron at a charge of 0 by under 0.01 eV.", "No charge more negative than +1 was calculated. The defect may rearrange again to take more carriers, so which of those are stable isn't known.", "These numbers aren't settled, and are only for information. With the Fermi level at the valence-band top, the formation energy came out at 1.14 eV or less at a charge of 0. A bound isn't a run's energy, but that of the next charge with a weakly bound carrier added.", "With the Fermi level less than 1.10 eV above the valence-band top its energy is below zero, so it would form until it had pushed the Fermi level back.", "The remaining notes are on the crystal's structure and ground state.", "The crystal's relaxation began in space group P1 with 40 atoms in the primitive cell, and ended within 0.03 Å of the higher symmetry of space group C2/m.", "The ground state's band edges weren't searched for again with spin–orbit coupling, so its gap with that may be too wide.", "Spin–orbit coupling narrows the gap in r²SCAN little, if at all. In our tests on such compounds of Pb, Bi or Po, that gap was typically 20 to 30% narrower than HSE06's, which may itself be too wide."], "on_the_method": {"known_error": "This sort of defect wasn't checked systematically, but donors' levels deeper than 0.1 eV were 0.4 eV from measured ones on average, and anion vacancies' 0.6 eV; formation energies were 0.5 eV off for Schottky and Frenkel pairs, nearly all in halides, and a like calculation of neutral oxygen vacancies was 0.8 eV off."}}, "run_times": {"this_property": ["Our DFT code, r²SCAN single point, 2 runs (40 atoms): 12 s (10 k-points) and 76 s (48 k-points) on 16 vCPUs (Intel Xeon).", "Our DFT code, HSE06 single point with band energies (40 atoms, 6 k-points, bands at 4 k-points): 5.5 min on 32 vCPUs (Intel Xeon).", "Our DFT code, r²SCAN single point with band energies (40 atoms, 20 k-points, bands at 4 k-points): 17 s on 16 vCPUs (AMD EPYC).", "Our DFT code, r²SCAN DFPT Γ-point phonons, permittivity and Born charges with their ground state (40 atoms, 20 k-points, further k-points of its own for the field's response): 21 min on 16 vCPUs (Intel Xeon).", "Our DFT code, r²SCAN DFPT Γ-point phonons with their ground state (40 atoms, 64 k-points): 74 min on 16 vCPUs (Intel Xeon).", "pydefect, finite-size charge corrections, 13 runs: 3 to 4 s each on 4 vCPUs (AMD EPYC), summing to 44 s.", "Its runs, timed or not, include those on the perfect crystal, and any on an element, but not those behind its hull of competing phases."]}}